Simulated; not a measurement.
{"formula": "Sr2GeO4", "space_group": "Fddd", "property": "point defect", "of": {"defect": "interstitial Ge"}, "method": {"name": "HSE06 supercell at one k-point, with the atoms held where r²SCAN left them after a search in PBEsol, and corrected for its size", "program": "VASP 6.6.1, with our DFT code for the band gap and the permittivities, and pydefect 0.10.1 for the correction"}, "notes": ["Charges from +4 to 0 were calculated, in a supercell of 56 atoms whose images lie 10.5 Å apart. There, at one mean-value k-point, away from Γ, VASP relaxed 19 defect structures with PBEsol, and then, with r²SCAN, the best at each charge that the defect held. A relaxation stops, often at its first step in the second functional, once it is predicted to gain under 4 meV more in the first or 8 meV in the second, and that gain is counted. One that runs out of steps may have up to 50 meV left. The size correction (after Kumagai and Oba) uses a static permittivity of 7.5 to 9.4 by axis.", "Only its likeliest places were calculated, so a lower one may have been missed. Only the nearest neighbours are listed, so longer bonds may be left out.", "The remaining notes are on the crystal's structure and ground state.", "The gap in r²SCAN is typically 20 to 30% too narrow, by our tests."], "caution": "Some of these results are doubtful; see the notes after them.", "structure": {"origin_choice": 2, "cell": {"a": 6.574, "b": 10.463, "c": 13.05}, "sites": [["Sr", "16f", 0.125, 0.439, 0.125], ["Ge", "8a", 0.125, 0.125, 0.125], ["O", "32h", 0.0327, 0.2689, 0.4441]], "relaxed_in": "r²SCAN", "starting_structure": "a calculated one from the Alexandria database"}, "values": {"host_band_gap_eV": 5.23, "stable_charges": [4, 2, 0], "further_charges_may_be_stable": true, "transition_levels": [{"charges": "+4/+2", "above_valence_band_eV": 1.52, "below_conduction_band_eV": 3.71}, {"charges": "+2/0", "above_valence_band_eV": 3.25, "below_conduction_band_eV": 1.98}]}, "ground_state": {"method": "r²SCAN", "program": "our DFT code", "energy_above_hull_meV_per_atom": 22, "magnetic_order": "none"}, "notes_on_the_results": {"notes": ["VASP then ran HSE06 on five of the defect's structures and on the perfect cell, with the atoms held. Those are the states that were stable in r²SCAN or might become so, and the hybrid hasn't tested any other charge. The valence-band top is the perfect cell's highest level, moved by r²SCAN's step from its k-point to the true top, and the gap of 5.2 eV is HSE06's by our DFT code.", "As the Fermi level rises through the gap, the defect's charge goes from +4 to +2, then 0. (+4/+2) lies 1.52 eV above the valence-band top and 3.71 eV below the conduction-band bottom. It takes more than one electron at once (negative U), and there the charge +3 lies 0.97 eV higher. (+2/0) lies 3.25 eV above the valence-band top and 1.98 eV below the conduction-band bottom. It takes more than one electron at once (negative U), and there the charge +1 lies 0.67 eV higher. No negative state was found to be stable in the gap.", "Counting from the valence-band top, the study from r²SCAN's energies, in the same gap, has (+4/+2) at 1.44 eV; (+2/0) at 3.17 eV.", "At a charge of +2, it has 3 O at 1.83 to 1.92 Å, and one Sr atom has moved 0.7 Å away from it. At a charge of 0, it has 3 O at 1.81 to 1.93 Å, and one Ge atom has moved 1.1 Å away from it. At a charge of +4, it has 5 O at 1.72 to 2.04 Å, and one Ge atom has moved 1.3 Å away from it.", "At a charge of 0 at least one starting structure didn't settle, or rearranged the whole cell, and is left out. No run was made at a negative charge, since the search stops where PBEsol shows no level of the defect's own for more electrons, so such a state isn't ruled out.", "HSE06 often makes so wide a gap too narrow, by a few tenths of an eV or, in the widest, by over 2 eV, so levels may lie further from one edge or both than is given, and one just inside the true gap may be missed.", "The remaining notes are on the crystal's structure and ground state.", "The crystal lies 22 meV per atom above another structure of this formula, one from the Materials Project in space group Pna2_1."], "on_the_method": {"known_error": "This sort of defect wasn't checked systematically, but donors' levels deeper than 0.1 eV were 0.3 eV from measured ones on average, and anion vacancies' 0.5 eV."}}, "run_times": {"this_property": ["Our DFT code, r²SCAN single point (14 atoms, 45 k-points): 10 s on 4 vCPUs (AMD EPYC).", "Our DFT code, HSE06 single point with band energies (14 atoms, 3×3×3 k-mesh, bands at 2 k-points): 27 s on 16 vCPUs (AMD EPYC).", "Our DFT code, r²SCAN single point with band energies (14 atoms, 5×5×5 k-mesh, bands at 4 k-points): 11 s on 4 vCPUs (AMD EPYC).", "Our DFT code, r²SCAN DFPT Γ-point phonons, permittivity and Born charges with their ground state (14 atoms, 45 k-points, further k-points of its own for the field's response): 28 s on 16 vCPUs (AMD EPYC).", "pydefect, finite-size charge corrections, 22 runs: 2 to 3 s each on 4 vCPUs, summing to 49 s.", "Its runs, timed or not, include those on the perfect crystal, and the semilocal search for the defect's structures."]}}